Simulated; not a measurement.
{"series": "Ions by the loss of OH from GeH₃₋ₙ(OH)ₙ, in the gas", "what_changes": "the number of H ligands that OH replaces, n", "about": "These values are gathered from the members' own records, and the series may have further members that aren't given here. A pair of members is compared in the methods that have both. The methods disagree on it if two put it in opposite orders, each by more than any stated margin, and it's otherwise too close to tell if one is within that margin. Signs are counted likewise. A percentage is null where the mean size is within the margin. Agreement between methods doesn't show that they're right.", "quantities": [{"quantity": "the threshold at 0 K of dissociative attachment, with the electron on what is lost, in eV", "methods_and_checks": ["A threshold is the least energy that an electron has to bring for the parts at rest, with no barrier or resonance calculated, and a negative one means that the step gives out energy. Single points in PySCF, in a triple-zeta basis with diffuse functions (quadruple zeta for CCSD(T)), on ωB97X-D3(BJ) structures, with a shared spin–orbit shift and, unless the value is vertical, zero-point energy. A member may never have been made. Each ion has the lowest form that any start reached. Other isomers weren't searched for, and may lie lower. Thresholds of attachment aren't checked against measurements."], "members": [{"member": "e⁻ + GeH2(OH) → GeH2 + OH⁻", "ωB97M-V": 1.37, "PBE0-D3(BJ)": 1.59, "r²SCAN-D4": 1.68, "B2GP-PLYP-D3(BJ)": 1.45, "CCSD(T)": 1.37}, {"member": "e⁻ + GeH(OH)2 → GeH(OH) + OH⁻", "ωB97M-V": 0.97, "PBE0-D3(BJ)": 1.18, "r²SCAN-D4": 1.25, "B2GP-PLYP-D3(BJ)": 1.03, "CCSD(T)": 0.96}, {"member": "e⁻ + Ge(OH)3 → Ge(OH)2 + OH⁻", "ωB97M-V": 0.29, "PBE0-D3(BJ)": 0.5, "r²SCAN-D4": 0.56, "B2GP-PLYP-D3(BJ)": 0.33, "CCSD(T)": 0.3}], "agreement": {"margin": 0.05, "all methods": {"on_each_member's_sign": {"agree": 3, "disagree": 0}, "on_each_pair's_order": {"agree": 3, "disagree": 0}}, "PBE0-D3(BJ) against ωB97M-V": {"on_each_member's_sign": {"agree": 3, "disagree": 0}, "on_each_pair's_order": {"agree": 3, "disagree": 0}, "mean_difference": 0.213, "mean_absolute_difference_as_percent_of_the_mean_size": 24.3, "mean_absolute_difference_in_changes_between_members_as_percent_of_their_mean_size": 0.9}, "r²SCAN-D4 against ωB97M-V": {"on_each_member's_sign": {"agree": 3, "disagree": 0}, "on_each_pair's_order": {"agree": 3, "disagree": 0}, "mean_difference": 0.287, "mean_absolute_difference_as_percent_of_the_mean_size": 32.7, "mean_absolute_difference_in_changes_between_members_as_percent_of_their_mean_size": 3.7}, "B2GP-PLYP-D3(BJ) against ωB97M-V": {"on_each_member's_sign": {"agree": 3, "disagree": 0}, "on_each_pair's_order": {"agree": 3, "disagree": 0}, "mean_difference": 0.06, "mean_absolute_difference_as_percent_of_the_mean_size": 6.8, "mean_absolute_difference_in_changes_between_members_as_percent_of_their_mean_size": 3.7}, "CCSD(T) against ωB97M-V": {"on_each_member's_sign": {"agree": 3, "disagree": 0}, "on_each_pair's_order": {"agree": 3, "disagree": 0}, "mean_difference": 0.0, "mean_absolute_difference_as_percent_of_the_mean_size": 0.8, "mean_absolute_difference_in_changes_between_members_as_percent_of_their_mean_size": 1.9}}}, {"quantity": "the threshold at 0 K of dissociative ionisation, in eV", "methods_and_checks": ["A threshold is the least energy that an electron has to bring for the parts at rest, with no barrier or resonance calculated, and a negative one means that the step gives out energy. Single points in PySCF, in a triple-zeta basis with diffuse functions (quadruple zeta for CCSD(T)), on ωB97X-D3(BJ) structures, with a shared spin–orbit shift and, unless the value is vertical, zero-point energy. A member may never have been made. Each ion has the lowest form that any start reached. Other isomers weren't searched for, and may lie lower. The check that follows covers only the members that are marked as within it. On 16 measured thresholds of dissociative ionisation (of halomethanes, three hydrides and three carbonyls), ωB97M-V is off by a mean of 0.25 eV (2.1%), which passes the limit of 3% that was set beforehand, as do its trends."], "members": [{"member": "e⁻ + GeH2(OH) → GeH2⁺ (as loosely held pieces) + OH + 2 e⁻", "note": "GeH2⁺ has 2 stretched or broken Ge–H bonds (2.19 Å) and 1 new H–H contact at a bonding distance (0.77 Å). Without the long bonds, its pieces are Ge (Hirshfeld charge +0.82) and H2 (Hirshfeld charge +0.18). So this value isn't comparable with an intact ion's.", "ωB97M-V": 11.81, "PBE0-D3(BJ)": 11.96, "r²SCAN-D4": 12.19, "B2GP-PLYP-D3(BJ)": 11.93, "CCSD(T)": 12.04}, {"member": "e⁻ + GeH(OH)2 → GeH(OH)⁺ + OH + 2 e⁻", "ωB97M-V": 11.69, "PBE0-D3(BJ)": 11.69, "r²SCAN-D4": 11.76, "B2GP-PLYP-D3(BJ)": 11.73, "CCSD(T)": 11.85}, {"member": "e⁻ + Ge(OH)3 → Ge(OH)2⁺ + OH + 2 e⁻", "ωB97M-V": 11.71, "PBE0-D3(BJ)": 11.66, "r²SCAN-D4": 11.69, "B2GP-PLYP-D3(BJ)": 11.75, "CCSD(T)": 11.86}], "agreement": {"margin": 0.05, "all methods": {"on_each_member's_sign": {"agree": 3, "disagree": 0}, "on_each_pair's_order": {"agree": 2, "disagree": 0, "too_close_to_tell": 1}}, "PBE0-D3(BJ) against ωB97M-V": {"on_each_member's_sign": {"agree": 3, "disagree": 0}, "on_each_pair's_order": {"agree": 2, "disagree": 0, "too_close_to_tell": 1}, "mean_difference": 0.0333, "mean_absolute_difference_as_percent_of_the_mean_size": 0.6, "mean_absolute_difference_in_changes_between_members_as_percent_of_their_mean_size": 166.7}, "r²SCAN-D4 against ωB97M-V": {"on_each_member's_sign": {"agree": 3, "disagree": 0}, "on_each_pair's_order": {"agree": 2, "disagree": 0, "too_close_to_tell": 1}, "mean_difference": 0.143, "mean_absolute_difference_as_percent_of_the_mean_size": 1.3, "mean_absolute_difference_in_changes_between_members_as_percent_of_their_mean_size": 333.3}, "B2GP-PLYP-D3(BJ) against ωB97M-V": {"on_each_member's_sign": {"agree": 3, "disagree": 0}, "on_each_pair's_order": {"agree": 2, "disagree": 0, "too_close_to_tell": 1}, "mean_difference": 0.0667, "mean_absolute_difference_as_percent_of_the_mean_size": 0.6, "mean_absolute_difference_in_changes_between_members_as_percent_of_their_mean_size": 66.7}, "CCSD(T) against ωB97M-V": {"on_each_member's_sign": {"agree": 3, "disagree": 0}, "on_each_pair's_order": {"agree": 2, "disagree": 0, "too_close_to_tell": 1}, "mean_difference": 0.18, "mean_absolute_difference_as_percent_of_the_mean_size": 1.5, "mean_absolute_difference_in_changes_between_members_as_percent_of_their_mean_size": 66.7}}}, {"quantity": "the threshold at 0 K of dissociative attachment, with the electron on what remains, in eV", "methods_and_checks": ["A threshold is the least energy that an electron has to bring for the parts at rest, with no barrier or resonance calculated, and a negative one means that the step gives out energy. Single points in PySCF, in a triple-zeta basis with diffuse functions (quadruple zeta for CCSD(T)), on ωB97X-D3(BJ) structures, with a shared spin–orbit shift and, unless the value is vertical, zero-point energy. A member may never have been made. Each ion has the lowest form that any start reached. Other isomers weren't searched for, and may lie lower. Thresholds of attachment aren't checked against measurements."], "members": [{"member": "e⁻ + GeH2(OH) → GeH2⁻ + OH", "ωB97M-V": 2.06, "PBE0-D3(BJ)": 2.0, "r²SCAN-D4": 2.0, "B2GP-PLYP-D3(BJ)": 2.17, "CCSD(T)": 2.09}, {"member": "e⁻ + GeH(OH)2 → GeH(OH)⁻ + OH", "ωB97M-V": 2.16, "PBE0-D3(BJ)": 2.12, "r²SCAN-D4": 2.15, "B2GP-PLYP-D3(BJ)": 2.25, "CCSD(T)": 2.2}, {"member": "e⁻ + Ge(OH)3 → Ge(OH)2⁻ + OH", "ωB97M-V": 1.95, "PBE0-D3(BJ)": 1.94, "r²SCAN-D4": 1.99, "B2GP-PLYP-D3(BJ)": 2.03, "CCSD(T)": 2.03}], "agreement": {"margin": 0.05, "all methods": {"on_each_member's_sign": {"agree": 3, "disagree": 0}, "on_each_pair's_order": {"agree": 2, "disagree": 0, "too_close_to_tell": 1}}, "PBE0-D3(BJ) against ωB97M-V": {"on_each_member's_sign": {"agree": 3, "disagree": 0}, "on_each_pair's_order": {"agree": 3, "disagree": 0}, "mean_difference": -0.0367, "mean_absolute_difference_as_percent_of_the_mean_size": 1.8, "mean_absolute_difference_in_changes_between_members_as_percent_of_their_mean_size": 23.8}, "r²SCAN-D4 against ωB97M-V": {"on_each_member's_sign": {"agree": 3, "disagree": 0}, "on_each_pair's_order": {"agree": 2, "disagree": 0, "too_close_to_tell": 1}, "mean_difference": -0.01, "mean_absolute_difference_as_percent_of_the_mean_size": 1.8, "mean_absolute_difference_in_changes_between_members_as_percent_of_their_mean_size": 47.6}, "B2GP-PLYP-D3(BJ) against ωB97M-V": {"on_each_member's_sign": {"agree": 3, "disagree": 0}, "on_each_pair's_order": {"agree": 3, "disagree": 0}, "mean_difference": 0.0933, "mean_absolute_difference_as_percent_of_the_mean_size": 4.5, "mean_absolute_difference_in_changes_between_members_as_percent_of_their_mean_size": 14.3}, "CCSD(T) against ωB97M-V": {"on_each_member's_sign": {"agree": 3, "disagree": 0}, "on_each_pair's_order": {"agree": 3, "disagree": 0}, "mean_difference": 0.05, "mean_absolute_difference_as_percent_of_the_mean_size": 2.4, "mean_absolute_difference_in_changes_between_members_as_percent_of_their_mean_size": 23.8}}}]}